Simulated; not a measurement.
{"formula": "Ba2Mg4Sn3Ge", "space_group": "P-4m2", "property": "electric field gradients and quadrupole couplings", "method": {"name": "r²SCAN", "program": "dft", "known_error": "In our tests on 74 crystals, 83 quadrupole couplings of various elements lay typically 10% from the measured ones, and within 25% four times in five, though small ones can be far off."}, "notes": ["The gradients are for atoms at rest. Vzz is the tensor's principal value of largest size. A coupling is the size of eQVzz/h, for the isotope's tabulated quadrupole moment Q (Stone, IAEA, INDC(NDS)-0833, 2021). A site's number counts its element's sites in the structure's order.", "Spin–orbit coupling is left out, which can move the gradients at and beside Sn. In our tests it moved some heavy elements' by next to nothing, and Bi's in Bi₂Se₃ by over half."], "caution": "Some of these results are doubtful; see the notes after them.", "values": {"sites": {"Ba": {"Vzz_1e21_V_per_m2": 2.73, "asymmetry": 0.26, "isotope": "137Ba", "quadrupole_coupling_size_MHz": 15.6, "highest_NQR_line_MHz": 7.88}, "Mg1": {"Vzz_1e21_V_per_m2": -0.24, "asymmetry": 0.0, "Vzz_axis": "along c", "isotope": "25Mg", "quadrupole_coupling_size_MHz": 1.17, "highest_NQR_line_MHz": 0.351}, "Mg2": {"Vzz_1e21_V_per_m2": -0.26, "asymmetry": 0.0, "Vzz_axis": "along c", "isotope": "25Mg", "quadrupole_coupling_size_MHz": 1.26, "highest_NQR_line_MHz": 0.379}, "Mg3": {"Vzz_1e21_V_per_m2": -0.79, "asymmetry": 0.65, "Vzz_axis": "along c (towards a neighbouring Sn)", "isotope": "25Mg", "quadrupole_coupling_size_MHz": 3.79, "highest_NQR_line_MHz": 1.06}, "Sn1": {"Vzz_1e21_V_per_m2": -26.3, "asymmetry": 0.0}, "Sn2": {"Vzz_1e21_V_per_m2": null}, "Ge": {"Vzz_1e21_V_per_m2": -17.0, "asymmetry": 0.0, "isotope": "73Ge", "quadrupole_coupling_size_MHz": 80.5, "highest_NQR_line_MHz": 13.4}}}, "structure": {"cell": {"a": 4.846, "c": 12.049}, "sites": [["Ba", "2g", 0, 0.5, 0.2581], ["Mg", "1a", 0, 0, 0], ["Mg", "1b", 0.5, 0.5, 0], ["Mg", "2g", 0, 0.5, 0.6263], ["Sn", "1c", 0.5, 0.5, 0.5], ["Sn", "2g", 0, 0.5, 0.8614], ["Ge", "1d", 0, 0, 0.5]], "relaxed_in": "r²SCAN", "starting_structure": "a calculated one from the Alexandria database"}, "ground_state": {"method": "r²SCAN", "program": "dft", "energy_above_hull_meV_per_atom": 33, "magnetic_order": "none"}, "notes_on_the_results": {"notes": ["In 10²¹ V/m², Vzz comes out as −1.25 (asymmetry 0.15) at Sn2. That isn't given as a value, since it changes much with the k-points.", "At Ba, Sn1 and Ge, a coarser mesh of k-points may change the gradient by up to a quarter, or by 0.04 × 10²¹ V/m² where it is small."]}, "run_times": {"this_property": ["r²SCAN single point with electric field gradients, 2 runs (10 atoms): 16 s (726 k-points) and 21 s (1,440 k-points) on 16 vCPUs (AMD EPYC)."]}}